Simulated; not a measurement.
{"formula": "KHg2InS4", "space_group": "I222", "property": "spin–orbit splittings at the band edges", "method": {"name": "r²SCAN with spin–orbit coupling", "program": "dft", "known_error": "In our tests on 11 semiconductors with no atom heavier than tellurium, r²SCAN's split-off energies were typically 5% under the measured ones (in Carrier and Wei, arXiv:cond-mat/0403409), while its gaps are usually too narrow, and its spin splittings have had only one test against measurement (Sakano et al., arXiv:1205.3005)."}, "notes": ["The bands, and so the gap, were made self-consistent with spin–orbit coupling, with no atom moved.", "Coordinates of k are in the reciprocal axes of the conventional cell.", "The remaining notes are on the crystal's structure and ground state.", "The gap in r²SCAN+rVV10 is typically 20 to 30% too narrow, by our tests."], "structure": {"cell": {"a": 6.696, "b": 7.714, "c": 8.283}, "sites": [["K", "2a", 0, 0, 0], ["Hg", "4j", 0, 0.5, 0.1877], ["In", "2c", 0, 0, 0.5], ["S", "8k", 0.218, 0.1834, 0.3281]], "relaxed_in": "r²SCAN+rVV10", "starting_structure": "a calculated one from the Alexandria database"}, "values": {"r²SCAN_gap_without_the_coupling_eV": 2.0, "r²SCAN_gap_with_the_coupling_eV": 1.98, "valence_top_at": "near k = (0.56, 0, 0)", "conduction_bottom_at": "Γ", "valence_spin_splitting_meV": 15, "conduction_spin_splitting_meV": 0, "conduction_spin_splitting_coefficient_α_eV_Å": 0.15}, "ground_state": {"method": "r²SCAN+rVV10", "program": "dft", "energy_above_hull_meV_per_atom": 15, "magnetic_order": "none"}, "notes_on_the_results": {"notes": ["Without the coupling, the valence edge at the zone-boundary point k = (0, 0, 1) has three levels within 239 meV. With it, the second pair of levels there lies 132 meV lower than the first, and the third 257 meV lower. The closest fit to one threefold level has a split-off energy of 111 meV. That doesn't count as a value, since the fit misses one of the levels by 16 meV.", "Without the coupling, the conduction edge isn't a threefold level that lies clear of the other bands, so it gets no split-off energy.", "Spins at the valence edge: the band's two branches lie 15 meV apart, with their spins along [1 0 0]. The edge is a valley away from the k-points at which time reversal makes them meet, so it has no linear coefficient. Of such points the band comes nearest to the edge at the zone-boundary point k = (0, 0, 1), 24 meV lower, near which its branches part by 2αk, with α of 0.14 eV Å along [1 0 0], 0.10 along [0 0 1], and next to nothing at right angles to both.", "Spins at the conduction edge: the band's two branches lie within 1 meV of each other. Near Γ they part by 2αk, with a linear coefficient α of 0.15 eV Å along [1 0 0] and next to nothing across it. The spins keep mostly to one axis, along [1 0 0]. Their component along it makes up 92% of their squared length, with each direction of k weighted by its splitting squared. Rashba's pattern makes up 0% of the spins' squared length, with the same weights."]}, "run_times": {"this_property": ["r²SCAN single point, 2 runs (8 atoms): 18 s (45 k-points) and 30 s (192 k-points) on 4 vCPUs (Intel Xeon).", "r²SCAN single point with band energies, 2 runs (8 atoms, 45 k-points): 17 s (bands at 8 k-points) and 23 s (bands at 51 k-points) on 4 vCPUs (Intel Xeon).", "r²SCAN+SOC single point with band energies (8 atoms, 45 k-points, with a search for the band edges over many further k-points): 18 s on 16 vCPUs (AMD EPYC).", "Together these used 11 vCPU-minutes."]}}